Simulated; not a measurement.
{"material": "amorphous Si₈₁Sr₁₉ oxynitride with 56% N", "family": "silicate glasses and oxynitrides", "design": {"base": "Si", "second": "Sr", "second_percent": 19, "third": null, "third_percent": 0, "fourth": null, "fourth_percent": 0, "nitrogen": 56}, "nominal_atomic_percent": {"N": 32.8, "O": 25.77, "Si": 33.55, "Sr": 7.87}, "method": "One cell of this glass, which learned potentials quenched from the melt and DFT then relaxed. One cell's values scatter about the glass's. Springs kept the hot anions from pairing. So fast a quench leaves more disorder than a real glass has, and the composition may really crystallise or unmix. VASP then calculated the cells in r²SCAN+rVV10 at one k-point, without spin. A cell counts as relaxed if no force is over 0.15 eV/Å. A learned potential proposes how the ions follow a strain or a field, and directions in which it slides are pinned. That can leave one cell's modulus a fifth too high. The moduli are Voigt's averages, an upper bound. Neighbours are counted within 1.32 times the cation's usual distance to its three nearest anions, and their means are over the cations. The mean bond length averages each kind of bond's median. The formation energy is from the elements' crystals and molecules, whose runs had their own cutoff and k-meshes, with no correction. The electrons' responses are plain r²SCAN's. The spectrum is of independent electrons on a finer mesh, with the empty bands raised by HSE06's shift. Tauc's line is fitted where α is 30,000 to 200,000 per cm, and no gap is given where it ends well below the cells' lowest transitions. The index is at 633 nm, from ε∞ in a finite field, with that spectrum's dispersion.", "check_against_measurements": {"summary": "Against measurements on dense films and bulk glasses of oxides and oxynitrides, this method's mean error, and its root-mean-square error in a change, were: density 1% low and 5% (45 cases); Young's modulus 18% low and 21% (29 cases); index 1% high and 3% (34 cases); dielectric constant κ 3% low and 37% (76 cases); Tauc gap 13% low and 23% (31 cases, and 1 with no value). Over amorphous materials of all sorts, they were 1% high and 2% for 50 bond lengths, and 1% high and 13% for 53 coordination numbers. No formation energy or thermal conductivity was compared.", "properties": {"density": {"bar": "met", "least_change_taken_as_resolved": "12%"}, "Young's modulus": {"bar": "missed, with an error in a change of 21% (23% among films), against a bar of 11% and 64% for predicting no change", "least_change_taken_as_resolved": "26%"}, "refractive index": {"bar": "missed, with an error in a change of 4.1% among films, against a bar of 3.5% and 19% for predicting no change", "least_change_taken_as_resolved": "7%"}, "dielectric constant κ": {"bar": "missed, with an error in a change of 37% (45% among films), against a bar of 15% and 90% for predicting no change", "least_change_taken_as_resolved": "45%"}, "Tauc gap": {"bar": "missed, with an error in a change of 23%, against a bar of 9% and 39% for predicting no change", "least_change_taken_as_resolved": "26%"}, "mean bond length": {"bar": "missed, with an error in a change of 2.7% among films, against a bar of 2% and 22% for predicting no change", "least_change_taken_as_resolved": "4%"}, "mean coordination number": {"bar": "missed, with an error in a change of 13% (15% among films), against a bar of 10% and 69% for predicting no change", "least_change_taken_as_resolved": "17%"}}}, "atoms_in_the_cell": {"N": 34, "O": 25, "Si": 34, "Sr": 8}, "density_g_per_cm3": 3.124, "youngs_modulus_gpa": 116.928, "mean_coordination": 4.405, "mean_bond_length_angstrom": 1.944, "formation_energy_ev_per_atom": -1.894, "static_dielectric_constant": 8.822, "refractive_index": 1.818, "tauc_gap_ev": 4.362, "bulk_modulus_gpa": 82.703, "shear_modulus_gpa": 46.24, "electronic_dielectric_constant": 3.216, "hse06_gap_between_levels_at_gamma_ev": 3.044, "failures": [], "structure_from_the_learned_potential": {"cubic_cell_side_angstrom": 11.039, "positions_angstrom": {"N": [[4.139, 1.674, 5.544], [5.541, 3.807, 4.715], [8.133, 4.281, 2.19], [5.402, 2.902, 10.009], [9.707, 3.892, 11.032], [10.223, 5.829, 2.049], [2.464, 10.728, 10.11], [2.31, 4.036, 5.145], [2.815, 2.384, 8.961], [3.458, 4.88, 10.399], [8.875, 1.826, 2.906], [0.7, 0.786, 8.298], [6.365, 9.535, 5.384], [0.056, 0.014, 3.743], [6.124, 8.436, 7.948], [1.868, 7.165, 9.421], [0.407, 1.716, 11.006], [5.796, 5.58, 8.829], [2.183, 4.925, 7.788], [5.961, 2.559, 2.092], [7.67, 2.084, 0.337], [6.193, 3.55, 7.042], [2.856, 10.321, 4.614], [8.727, 10.56, 4.261], [2.411, 1.823, 3.266], [1.117, 3.866, 1.641], [3.255, 10.799, 7.593], [1.704, 1.313, 5.794], [8.084, 4.816, 4.851], [8.325, 6.983, 8.626], [6.388, 6.477, 6.302], [0.668, 8.98, 0.289], [0.392, 3.264, 7.185], [0.899, 4.308, 9.817]], "O": [[0.305, 5.725, 5.855], [10.419, 9.66, 6.378], [2.136, 10.593, 1.953], [6.801, 1.259, 5.413], [9.717, 8.494, 1.791], [10.071, 1.174, 6.01], [1.527, 6.49, 0.921], [7.833, 3.746, 9.169], [3.805, 8.112, 3.291], [3.705, 4.088, 2.561], [5.917, 5.398, 2.826], [8.689, 8.776, 10.627], [8.021, 6.921, 3.068], [4.173, 8.118, 5.927], [1.813, 7.836, 5.256], [10.404, 7.515, 4.155], [9.608, 10.834, 1.346], [9.414, 1.776, 9.206], [8.146, 6.179, 0.267], [1.416, 6.004, 3.447], [10.175, 10.443, 9.942], [5.467, 0.403, 0.324], [3.54, 8.918, 0.601], [3.3, 2.42, 0.623], [10.403, 6.843, 10.299]], "Si": [[3.133, 0.33, 6.04], [0.84, 5.512, 2.01], [0.71, 6.812, 4.663], [7.53, 5.392, 3.347], [5.273, 3.857, 3.015], [5.958, 1.93, 0.328], [6.678, 6.79, 8.116], [7.246, 10.801, 4.991], [2.176, 9.845, 0.435], [7.755, 2.612, 1.986], [0.398, 1.577, 6.826], [1.56, 3.432, 8.524], [5.814, 8.225, 6.29], [6.216, 3.979, 8.816], [3.202, 8.601, 4.662], [5.634, 2.44, 5.767], [1.743, 0.178, 3.418], [10.186, 10.718, 5.205], [8.64, 2.786, 10.226], [2.414, 0.689, 8.812], [10.006, 9.53, 0.441], [2.237, 5.529, 9.47], [10.754, 0.919, 9.754], [1.324, 4.505, 6.363], [9.555, 0.319, 2.866], [2.597, 2.98, 1.98], [9.574, 7.284, 2.763], [0.866, 7.418, 10.736], [3.718, 3.236, 10.25], [2.671, 2.446, 4.899], [0.329, 3.342, 0.117], [6.704, 4.789, 5.778], [8.782, 7.208, 10.213], [9.06, 5.054, 1.031]], "Sr": [[4.727, 9.82, 9.603], [8.525, 9.538, 8.133], [4.052, 5.585, 6.419], [10.039, 3.468, 4.163], [1.294, 9.127, 7.903], [4.626, 10.387, 2.363], [4.077, 6.585, 1.263], [9.869, 5.057, 8.355]]}}, "structure_relaxed_by_dft": {"cubic_cell_side_angstrom": 11.041, "positions_angstrom": {"N": [[4.125, 1.688, 5.558], [5.53, 3.811, 4.718], [8.14, 4.282, 2.186], [5.403, 2.899, 10.001], [9.706, 3.899, 11.021], [10.221, 5.845, 2.039], [2.46, 10.724, 10.113], [2.291, 4.038, 5.144], [2.812, 2.381, 8.965], [3.468, 4.879, 10.385], [8.866, 1.825, 2.918], [0.698, 0.773, 8.294], [6.353, 9.546, 5.348], [0.065, 0.009, 3.739], [6.146, 8.445, 7.933], [1.887, 7.177, 9.431], [0.415, 1.728, 10.987], [5.831, 5.599, 8.862], [2.193, 4.927, 7.791], [5.955, 2.575, 2.081], [7.668, 2.086, 0.341], [6.173, 3.573, 7.047], [2.864, 10.319, 4.61], [8.737, 10.567, 4.267], [2.397, 1.83, 3.267], [1.106, 3.866, 1.643], [3.252, 10.792, 7.598], [1.695, 1.304, 5.793], [8.084, 4.805, 4.849], [8.353, 6.995, 8.615], [6.383, 6.483, 6.299], [0.668, 8.979, 0.305], [0.388, 3.261, 7.189], [0.905, 4.324, 9.823]], "O": [[0.303, 5.738, 5.879], [10.433, 9.66, 6.384], [2.156, 10.597, 1.95], [6.79, 1.275, 5.431], [9.713, 8.52, 1.816], [10.067, 1.172, 6.009], [1.537, 6.489, 0.929], [7.836, 3.729, 9.163], [3.789, 8.09, 3.288], [3.696, 4.096, 2.562], [5.919, 5.398, 2.834], [8.694, 8.773, 10.65], [8.024, 6.922, 3.069], [4.182, 8.121, 5.92], [1.818, 7.835, 5.271], [10.406, 7.525, 4.168], [9.593, 10.848, 1.346], [9.412, 1.767, 9.205], [8.144, 6.186, 0.254], [1.4, 6.001, 3.459], [10.181, 10.441, 9.958], [5.469, 0.397, 0.311], [3.539, 8.908, 0.596], [3.302, 2.432, 0.626], [10.421, 6.839, 10.3]], "Si": [[3.134, 0.328, 6.046], [0.833, 5.514, 2.016], [0.707, 6.813, 4.682], [7.533, 5.389, 3.347], [5.264, 3.859, 3.017], [5.955, 1.932, 0.327], [6.7, 6.802, 8.109], [7.25, 10.821, 4.996], [2.173, 9.847, 0.438], [7.75, 2.61, 1.99], [0.392, 1.571, 6.829], [1.557, 3.434, 8.533], [5.827, 8.241, 6.276], [6.22, 3.987, 8.824], [3.203, 8.604, 4.663], [5.621, 2.453, 5.774], [1.758, 0.173, 3.419], [10.193, 10.714, 5.203], [8.643, 2.778, 10.23], [2.413, 0.685, 8.815], [10.01, 9.536, 0.452], [2.246, 5.536, 9.466], [10.759, 0.913, 9.745], [1.32, 4.504, 6.379], [9.563, 0.321, 2.874], [2.586, 2.982, 1.984], [9.578, 7.295, 2.771], [0.879, 7.422, 10.744], [3.721, 3.232, 10.247], [2.658, 2.447, 4.902], [0.328, 3.35, 0.111], [6.704, 4.797, 5.78], [8.802, 7.21, 10.206], [9.056, 5.061, 1.022]], "Sr": [[4.719, 9.788, 9.6], [8.539, 9.552, 8.155], [4.044, 5.597, 6.399], [10.065, 3.471, 4.13], [1.293, 9.105, 7.894], [4.65, 10.32, 2.333], [4.066, 6.563, 1.259], [9.855, 5.035, 8.363]]}}, "run_times": ["melt and quench on the learned potential PET-MAD-S 1.6 (with VASP's single points, to correct its pressure), 6 runs (97 to 104 atoms): 4,018 to 5,613 s each on 4 vCPUs (AMD EPYC).", "r²SCAN+rVV10 relaxation in VASP, 6 runs (97 to 104 atoms): 230 to 1,843 s each on 16 vCPUs (AMD EPYC, Intel Xeon).", "r²SCAN response to a field in VASP, 4 runs (99 to 104 atoms): 678 to 1,595 s each on 16 vCPUs (AMD EPYC, Intel Xeon).", "r²SCAN+rVV10 force constants in VASP, 4 runs (99 to 104 atoms): 420 to 611 s each on 16 vCPUs (AMD EPYC, Intel Xeon).", "r²SCAN+rVV10 elastic constants in VASP, 6 runs (97 to 104 atoms): 612 to 1,051 s each on 16 vCPUs (AMD EPYC, Intel Xeon).", "HSE06 levels in VASP, 4 runs (99 to 104 atoms): 110 to 238 s each on 16 vCPUs (AMD EPYC, Intel Xeon).", "r²SCAN optical spectrum in VASP, 4 runs (99 to 104 atoms): 435 to 900 s each on 16 vCPUs (AMD EPYC)."]}